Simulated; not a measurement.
{"formula": "SbP2", "space_group": "C2/m", "property": "electric field gradients and quadrupole couplings", "method": {"name": "r²SCAN+rVV10", "program": "dft", "known_error": "In our tests on 74 crystals, 83 quadrupole couplings of various elements lay typically 10% from the measured ones, and within 25% four times in five, though small ones can be far off."}, "notes": ["The gradients are for atoms at rest. Vzz is the tensor's principal value of largest size. A coupling is the size of eQVzz/h, for the isotope's tabulated quadrupole moment Q (Stone, IAEA, INDC(NDS)-0833, 2021). A site's number counts its element's sites in the structure's order.", "Spin–orbit coupling is left out, which can move the gradients at and beside Sb. In our tests it moved some heavy elements' by next to nothing, and Bi's in Bi₂Se₃ by over half."], "caution": "Some of these results are doubtful; see the notes after them.", "values": {"sites": {"Sb": {"Vzz_1e21_V_per_m2": -14.8, "asymmetry": 0.34, "Vzz_axis": "at 67° to its shortest bond (to P)", "isotope": "121Sb", "quadrupole_coupling_size_MHz": 194, "highest_NQR_line_MHz": 56.9}, "P1": {"Vzz_1e21_V_per_m2": -5.66, "asymmetry": 0.49}, "P2": {"Vzz_1e21_V_per_m2": -4.01, "asymmetry": 0.82}}}, "structure": {"cell": {"a": 12.414, "b": 3.701, "c": 6.295, "beta": 96.73}, "sites": [["Sb", "4i", -0.0005, 0, 0.2571], ["P", "4i", 0.307, 0, 0.5197], ["P", "4i", 0.3559, 0, 0.1947]], "relaxed_in": "r²SCAN+rVV10", "starting_structure": "a calculated one from the Alexandria database"}, "ground_state": {"method": "r²SCAN+rVV10", "program": "dft", "energy_above_hull_meV_per_atom": 101, "magnetic_order": "none"}, "notes_on_the_results": {"notes": ["By Löwdin's projections, Sb's p orbital along the axis of Vzz holds 1.13 electrons, and the two across it 0.92 each on average. These counts move charge from anions to cations, so they compare only between sites with like neighbours, and to about 0.03 electron. In our tests such counts followed large changes of a gradient, but not always those of about 10%.", "At P1 and P2, a coarser mesh of k-points may change the gradient by up to a quarter, or by 0.04 × 10²¹ V/m² where it is small.", "Where the asymmetry is near 1, Vzz's sign and axis say little.", "The remaining notes are on the crystal's structure and ground state.", "Another structure of this formula, one from Alexandria in space group C2/m too but with its atoms arranged differently, lies 48 meV per atom below the crystal."]}, "run_times": {"this_property": ["r²SCAN+rVV10 single point with electric field gradients, 2 runs (6 atoms): 7 s (1,250 k-points) and 19 s (3,000 k-points) on 16 vCPUs.", "r²SCAN+rVV10 single point (6 atoms, 640 k-points): 4 s on 16 vCPUs (AMD EPYC).", "Together these used 8.0 vCPU-minutes."]}}